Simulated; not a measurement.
{"formula": "Tb2OsB6", "space_group": "Pbam", "property": "orbital make-up of the electronic states", "method": {"name": "r²SCAN, with Löwdin's projections of the states", "program": "our DFT code", "known_error": "In our tests on 61 crystals, our DFT code and VASP agreed within 0.05 eV on a centre and 1 point on a share nine times in ten, but another choice of orbitals often changes a share by 10 to 60% of itself, and typically moves a centre by 0.1 eV, or by 0.3 for an early metal's d and 0.7 for a metal's p."}, "notes": ["Our DFT code projects the states on free atoms' orbitals, made orthogonal by Löwdin's method, and our own script averages over energy, so counts and shares are approximate.", "A shell's centre is the mean energy of the middle 80% of its filled states, over all its element's atoms, and its marks are the means around their 10% and 90% points. Its count includes its share of the bonds, so a formally empty shell has one too.", "Energies are from the Fermi level, and states are counted down to −12 eV, or −17 for Tb 5d and B 2p. A shell may have gaps between its marks, so its centre is a mean and needn't be a level. Weight in a distant band can pull a mark far out, and the centre too.", "Densities of states are of both spins, and are converged to about 5%, except beside narrow peaks and in dips. Those at the Fermi level are averaged over about 0.1 eV, so beside a steep edge they take in its tail.", "The rest of the states lies in shells that aren't named, such as most elements' outer s, or in no orbital, as between the atoms. Most metals' empty p shells aren't projected on, so their neighbours' counts and shares take in part of that weight.", "The d shell of Tb is wide enough to take in part of the neighbours' states, so its weight in the filled states and at the Fermi level can be too high.", "These states are calculated without spin–orbit coupling, which would split Os 5d.", "The remaining notes are on the crystal's structure and ground state.", "Tb is calculated as trivalent, with its 4f electrons held in the core, so their moment and levels are left out. Its PAW file is pslibrary's, regenerated with an added f projector that was set by agreement with VASP.", "The ground state's values with spin–orbit coupling are our DFT code's without it, plus the changes that VASP finds in r²SCAN, since our DFT code can't add it with our PAW files that hold 4f electrons in the core."], "structure": {"cell": {"a": 9.18, "b": 11.543, "c": 3.67}, "sites": [["Tb", "4g", 0.0558, 0.1264, 0], ["Tb", "4g", 0.1772, 0.4136, 0], ["Os", "4g", 0.1375, 0.6783, 0], ["B", "4h", 0.0155, 0.2869, 0.5], ["B", "4h", 0.0538, 0.5676, 0.5], ["B", "4h", 0.1129, 0.9686, 0.5], ["B", "4h", 0.1326, 0.8137, 0.5], ["B", "4h", 0.21, 0.2324, 0.5], ["B", "4h", 0.2466, 0.58, 0.5]], "relaxed_in": "r²SCAN", "starting_structure": "a calculated one from the Materials Project"}, "values": {"filled_shells": {"Tb 5d": {"electrons_per_atom": 2.1, "centre_eV": -4.15, "lower_mark_eV": -9.5, "upper_mark_eV": -1.2}, "Os 5d": {"electrons_per_atom": 6.6, "centre_eV": -3.57, "lower_mark_eV": -7.1, "upper_mark_eV": -1.5}, "B 2p": {"electrons_per_atom": 2.4, "centre_eV": -4.5, "lower_mark_eV": -9.2, "upper_mark_eV": -1.7}}, "states_at_the_fermi_level_per_eV_per_atom": 0.069, "mean_states_per_eV_per_atom_in_ranges_from_the_fermi_level": {"−1.5 to 0 eV": 0.17, "−0.3 to 0 eV": 0.065, "0 to 0.3 eV": 0.098, "0 to 1.5 eV": 0.21}, "shares_at_the_fermi_level_percent": {"Tb 5d": 49, "B 2p": 29, "Os 5d": 17, "the rest": 5}, "states_at_the_fermi_level_per_eV_per_atom_of_its_element": {"Tb 5d": 0.15, "Os 5d": 0.1, "B 2p": 0.03}}, "ground_state": {"method": "r²SCAN", "program": "our DFT code", "energy_above_hull_meV_per_atom": 0, "magnetic_order_without_4f_moments": "none"}, "notes_on_the_results": {"notes": ["Within 1.5 eV of the Fermi level the density of states, per eV and atom and averaged over about 0.1 eV, is highest (0.38) at −1.30 eV. Within 1.5 eV of the Fermi level it is lowest (0.062) at −0.10 eV."]}, "run_times": {"this_property": ["Our DFT code, r²SCAN single point with density of states (36 atoms, 120 k-points, 756-point k-mesh for the density of states): 85 s on 16 vCPUs (AMD EPYC)."]}}